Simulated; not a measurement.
{"formula": "Ba2Sr3Zn4", "space_group": "P2_1/c", "property": "electric field gradients and quadrupole couplings", "method": {"name": "r²SCAN", "program": "dft", "known_error": "These runs use the DFT code's usual PAW data, as the ground state did."}, "notes": ["The gradients are for atoms at rest. Vzz is the tensor's principal value of largest size. A coupling is the size of eQVzz/h, for the isotope's tabulated quadrupole moment Q (Stone, IAEA, INDC(NDS)-0833, 2021). A site's number counts its element's sites in the structure's order.", "The gradients are those of the magnetic state, whose order, uneven filling of the orbitals or slight distortion can give a site a gradient or an asymmetry that the structure's symmetry forbids. Where it makes a site's atoms differ, the largest is given. An NQR line leaves out the hyperfine field of that order, which would split it."], "caution": "Some of these results are doubtful; see the notes after them.", "values": {"sites": {"Ba": {"Vzz_1e21_V_per_m2": -7.3, "asymmetry": 0.61, "isotope": "137Ba", "quadrupole_coupling_size_MHz": 41.6, "highest_NQR_line_MHz": 22.1}, "Sr1": {"Vzz_1e21_V_per_m2": -2.38, "asymmetry": 0.09, "isotope": "87Sr", "quadrupole_coupling_size_MHz": 17.5, "highest_NQR_line_MHz": 2.92}, "Sr2": {"Vzz_1e21_V_per_m2": -3.86, "asymmetry": 0.61, "isotope": "87Sr", "quadrupole_coupling_size_MHz": 28.4, "highest_NQR_line_MHz": 4.6}, "Zn1": {"Vzz_1e21_V_per_m2": -1.14, "asymmetry": 0.67, "Vzz_axis": "at 48° to its shortest bond (to Zn)", "isotope": "67Zn", "quadrupole_coupling_size_MHz": 3.36, "highest_NQR_line_MHz": 0.939}, "Zn2": {"Vzz_1e21_V_per_m2": -4.87, "asymmetry": 0.31, "Vzz_axis": "along a", "isotope": "67Zn", "quadrupole_coupling_size_MHz": 14.4, "highest_NQR_line_MHz": 4.23}}}, "structure": {"cell": {"a": 9.196, "b": 8.565, "c": 8.539, "beta": 102.88}, "sites": [["Ba", "4e", 0.299, 0.1793, 0.3881], ["Sr", "2a", 0, 0, 0], ["Sr", "4e", 0.2671, 0.6815, 0.2438], ["Zn", "4e", 0.005, 0.603, 0.8998], ["Zn", "4e", 0.4095, 0.5188, 0.5876]], "relaxed_in": "r²SCAN", "starting_structure": "a calculated one from the Alexandria database"}, "ground_state": {"method": "r²SCAN", "program": "dft", "energy_above_hull_meV_per_atom": null, "magnetic_order": "ferromagnetic", "kind_of_order_is_decided_in_this_method": false}, "notes_on_the_results": {"notes": ["At Ba, Sr1 and Sr2, a coarser mesh of k-points may change the gradient by up to a quarter, or by 0.04 × 10²¹ V/m² where it is small.", "The remaining notes are on the crystal's structure and ground state.", "The magnetic order is undecided, since no order with opposed spins was tried. DFT often gives a metal weak moments that the real one lacks, so this one's may not be real.", "We don't give the energy above the hull, which is in doubt."]}, "run_times": {"this_property": ["r²SCAN single point with electric field gradients (18 atoms, 300 k-points, spin-polarised): 9.2 min on 16 vCPUs (Intel Xeon).", "r²SCAN single point with electric field gradients on a coarser k-mesh as a check (18 atoms, 150 k-points, spin-polarised): 5.7 min on 16 vCPUs (Intel Xeon).", "Together these used 4.0 vCPU-hours."]}}